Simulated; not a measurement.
{"formula": "Ba3Cu2Sn4", "space_group": "C2/m", "property": "Bader charges", "method": {"name": "r²SCAN, with Bader's analysis of the density", "program": "our DFT code", "known_error": "In our tests on over 100 crystals, our DFT code's and VASP's mean charges of an element differed by 0.01 e in the median, and by about 0.3 e at most, in perchlorates, where our DFT code's match a calculation with all the electrons."}, "notes": ["Sites are numbered by element in the order of the structure's list, and are given only where an element's atoms differ by 0.05 e or more.", "A Bader charge is not an oxidation state: in a salt it's usually smaller, and in an alloy it also counts how the atoms share the space.", "Our own script averages the atoms' charges, and gives any maximum of the density on a bond between two like atoms of a non-metal or metalloid to those atoms.", "Electrons between the atoms, as in an electride, count as an atom's unless the density has a maximum there.", "The values leave out spin–orbit coupling."], "structure": {"cell": {"a": 13.074, "b": 4.635, "c": 9.545, "beta": 95.28}, "sites": [["Ba", "2a", 0, 0, 0], ["Ba", "4i", 0.3385, 0, 0.3388], ["Cu", "4i", 0.3928, 0, 0.7155], ["Sn", "4i", 0.0603, 0, 0.3794], ["Sn", "4i", 0.2829, 0, 0.9263]], "relaxed_in": "r²SCAN", "starting_structure": "a calculated one from the Alexandria database"}, "values": {"mean_charges_e": {"Ba": 1.28, "Cu": -0.45, "Sn": -0.73}, "charges_of_unlike_sites_e": {"Sn1": -0.77, "Sn2": -0.7}, "mean_basin_volumes_Å3": {"Ba": 30.2, "Cu": 23.7, "Sn": 37.5}}, "ground_state": {"method": "r²SCAN", "program": "our DFT code", "energy_above_hull_meV_per_atom": 40, "magnetic_order": "none"}, "run_times": {"this_property": ["Our DFT code, r²SCAN single point with Bader charges (9 atoms, 384 k-points): 21 s on 16 vCPUs (AMD EPYC)."]}}